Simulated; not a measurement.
{"material": "amorphous Bi₃₆Si₂₆Te₃₈ oxide", "family": "optical oxide films and glasses", "design": {"base": "Te", "second": "Si", "second_percent": 26, "third": "Bi", "third_percent": 36, "fourth": null, "fourth_percent": 0}, "nominal_atomic_percent": {"Bi": 12.77, "O": 64.54, "Si": 9.22, "Te": 13.48}, "method": "One cell of this glass, which learned potentials quenched from the melt and DFT then relaxed. One cell's values scatter about the glass's. Springs kept the hot anions from pairing. So fast a quench leaves more disorder than a real glass has, and the composition may really crystallise or unmix. VASP then calculated the cells in r²SCAN+rVV10 at one k-point, without spin. A cell counts as relaxed if no force is over 0.15 eV/Å. A learned potential proposes how the ions follow a strain or a field, and directions in which it slides are pinned. That can leave one cell's modulus a fifth too high. The moduli are Voigt's averages, an upper bound. Neighbours are counted within 1.32 times the cation's usual distance to its three nearest anions, and their means are over the cations. The mean bond length averages each kind of bond's median. The formation energy is from the elements' crystals and molecules, whose runs had their own cutoff and k-meshes, with no correction. The electrons' responses are plain r²SCAN's. ε∞ and the Born charges are from our DFT code, by perturbation theory on a 3×3×3 mesh, and the ions' part of κ from its r²SCAN+rVV10 forces at one k-point. For the charges and the ions' part, our DFT code first relaxed each cell's atoms and volume again, in r²SCAN+rVV10. ε∞, the other values and any relaxed structure shown are of the cells as VASP had relaxed them. The spectrum is VASP's, of independent electrons on a 2×2×2 mesh, with the empty bands raised by HSE06's shift. Tauc's line is fitted where α is 30,000 to 200,000 per cm, and no gap is given where it ends well below the cells' lowest transitions. The index is at 633 nm, from our DFT code's ε∞, with that spectrum's dispersion.", "check_against_measurements": {"summary": "Against measurements on dense films and bulk glasses of oxides and oxynitrides, this method's mean error, and its root-mean-square error in a change, were: density 1% low and 5% (45 cases); Young's modulus 18% low and 21% (29 cases); index 1% high and 3% (34 cases); dielectric constant κ 3% low and 37% (76 cases); Tauc gap 13% low and 23% (31 cases, and 1 with no value). Over amorphous materials of all sorts, they were 1% high and 2% for 50 bond lengths, and 1% high and 13% for 53 coordination numbers. No formation energy or thermal conductivity was compared. Those cases had ε∞, the Born charges and the forces from VASP, so the index and κ with our DFT code's haven't been compared with measurements.", "properties": {"density": {"bar": "met", "least_change_taken_as_resolved": "12%"}, "Young's modulus": {"bar": "missed, with an error in a change of 21% (23% among films), against a bar of 11% and 64% for predicting no change", "least_change_taken_as_resolved": "26%"}, "refractive index": {"bar": "missed, with an error in a change of 4.1% among films, against a bar of 3.5% and 19% for predicting no change", "least_change_taken_as_resolved": "7%"}, "dielectric constant κ": {"bar": "missed, with an error in a change of 37% (45% among films), against a bar of 15% and 90% for predicting no change", "least_change_taken_as_resolved": "57%"}, "Tauc gap": {"bar": "missed, with an error in a change of 23%, against a bar of 9% and 39% for predicting no change", "least_change_taken_as_resolved": "26%"}, "mean bond length": {"bar": "missed, with an error in a change of 2.7% among films, against a bar of 2% and 22% for predicting no change", "least_change_taken_as_resolved": "4%"}, "mean coordination number": {"bar": "missed, with an error in a change of 13% (15% among films), against a bar of 10% and 69% for predicting no change", "least_change_taken_as_resolved": "17%"}}}, "atoms_in_the_cell": {"Bi": 12, "O": 62, "Si": 9, "Te": 13}, "density_g_per_cm3": 5.95, "youngs_modulus_gpa": null, "mean_coordination": 4.647, "mean_bond_length_angstrom": 2.049, "formation_energy_ev_per_atom": -1.7, "static_dielectric_constant": 21.118, "refractive_index": 2.079, "tauc_gap_ev": 3.536, "bulk_modulus_gpa": null, "shear_modulus_gpa": null, "electronic_dielectric_constant": 4.102, "hse06_gap_between_levels_at_gamma_ev": 3.912, "failures": [], "structure_from_the_learned_potential": {"cubic_cell_side_angstrom": 11.557, "positions_angstrom": {"Bi": [[5.751, 3.863, 3.873], [3.314, 7.864, 9.187], [8.97, 10.245, 10.086], [6.145, 0.23, 4.969], [6.067, 5.446, 7.325], [3.167, 10.146, 0.589], [3.003, 6.636, 1.423], [6.732, 9.219, 7.441], [9.92, 8.931, 2.177], [8.451, 2.332, 9.045], [0.69, 8.896, 5.514], [4.531, 4.462, 10.405]], "O": [[2.725, 4.717, 5.845], [4.899, 7.799, 6.604], [8.56, 0.275, 0.678], [3.8, 9.794, 9.936], [8.034, 4.273, 3.127], [6.175, 6.015, 4.703], [9.393, 4.939, 0.851], [8.985, 9.256, 8.011], [3.187, 5.779, 3.47], [6.647, 8.677, 4.595], [3.693, 11.444, 2.272], [11.292, 5.957, 10.429], [6.293, 0.955, 1.93], [11.331, 10.847, 6.717], [8.221, 11.125, 5.955], [3.867, 5.295, 8.254], [9.184, 2.333, 6.995], [5.931, 7.888, 8.971], [10.762, 8.134, 0.389], [9.491, 0.54, 9.276], [1.686, 9.251, 7.612], [8.447, 7.451, 9.741], [1.605, 7.94, 10.701], [4.512, 10.183, 5.307], [5.486, 1.088, 6.765], [6.59, 1.31, 10.745], [4.24, 2.431, 1.492], [5.03, 7.057, 1.997], [10.951, 10.684, 1.511], [0.351, 0.95, 3.246], [9.134, 0.59, 3.306], [4.821, 1.651, 3.885], [2.282, 7.334, 5.419], [5.872, 3.281, 8.283], [6.936, 10.416, 9.527], [5.115, 10.961, 0.154], [10.829, 7.704, 6.446], [1.721, 11.374, 11.237], [2.302, 3.137, 3.072], [5.23, 3.755, 5.926], [7.889, 2.788, 0.872], [7.637, 7.224, 2.487], [1.674, 2.375, 0.643], [3.751, 1.492, 10.382], [6.57, 5.519, 9.656], [0.706, 5.362, 4.454], [2.448, 3.769, 9.74], [3.394, 2.596, 7.396], [11.012, 3.492, 2.979], [3.159, 4.591, 0.9], [10.253, 9.879, 4.414], [6.692, 7.54, 0.003], [7.732, 7.404, 6.686], [1.871, 0.44, 8.383], [6.719, 5.162, 1.087], [0.509, 5.614, 1.553], [10.036, 3.577, 9.934], [8.168, 4.841, 6.199], [7.244, 2.448, 4.874], [10.992, 8.203, 9.279], [11.385, 7.72, 3.244], [3.955, 6.501, 10.832]], "Si": [[2.782, 3.144, 1.499], [5.023, 2.597, 7.081], [6.487, 6.782, 1.415], [0.03, 7.593, 10.688], [8.028, 4.272, 1.52], [2.289, 5.847, 4.788], [4.701, 1.114, 2.333], [7.264, 1.276, 0.672], [6.908, 7.073, 10.016]], "Te": [[9.886, 11.525, 5.244], [10.283, 0.844, 1.822], [2.372, 4.174, 7.772], [9.662, 7.412, 8.014], [1.875, 1.525, 10.339], [0.639, 10.594, 8.423], [5.223, 11.48, 9.916], [7.731, 7.067, 4.596], [4.626, 8.369, 4.846], [11.003, 5.783, 3.066], [8.857, 3.31, 5.398], [0.741, 2.628, 4.015], [10.967, 4.357, 11.38]]}}, "structure_relaxed_by_dft": {"cubic_cell_side_angstrom": 11.473, "positions_angstrom": {"Bi": [[5.347, 4.051, 3.805], [3.471, 7.804, 9.004], [9.035, 10.088, 10.0], [6.106, 0.368, 4.931], [6.04, 5.496, 7.197], [3.159, 10.029, 0.542], [2.93, 6.627, 1.134], [6.826, 9.251, 7.328], [9.808, 8.867, 2.137], [8.418, 2.079, 8.85], [0.662, 8.858, 5.352], [4.672, 4.34, 10.3]], "O": [[2.569, 4.982, 6.105], [4.841, 7.728, 6.547], [8.483, 0.282, 0.681], [3.686, 9.79, 9.788], [7.993, 4.391, 3.232], [6.14, 6.032, 4.711], [9.23, 4.919, 0.87], [9.079, 9.183, 7.87], [3.569, 5.399, 3.692], [6.717, 8.663, 4.662], [3.578, 11.378, 2.191], [11.065, 5.802, 10.308], [6.189, 0.838, 1.983], [11.337, 10.744, 6.605], [8.145, 11.048, 6.014], [3.78, 5.285, 8.37], [9.276, 2.329, 6.883], [5.845, 7.942, 8.958], [10.603, 8.031, 0.33], [9.72, 0.464, 9.207], [1.773, 9.126, 7.424], [8.379, 7.501, 9.589], [1.612, 7.608, 10.721], [4.496, 10.137, 5.33], [5.36, 1.142, 6.75], [6.46, 1.348, 10.749], [4.228, 2.433, 1.453], [4.922, 7.151, 1.942], [10.865, 10.617, 1.501], [0.293, 0.944, 3.297], [9.029, 0.55, 3.298], [4.656, 1.673, 3.88], [2.452, 7.428, 4.985], [5.648, 3.303, 8.307], [7.06, 10.498, 9.33], [5.196, 10.692, 0.1], [10.816, 7.546, 6.331], [1.623, 11.201, 11.127], [2.283, 3.065, 3.022], [5.078, 3.793, 5.897], [7.743, 2.762, 1.068], [7.546, 7.234, 2.515], [1.642, 2.267, 0.626], [3.699, 1.308, 10.398], [6.547, 5.532, 9.573], [0.921, 5.365, 4.223], [2.532, 3.581, 9.759], [3.207, 2.652, 7.302], [10.965, 3.5, 2.971], [3.097, 4.546, 0.852], [10.093, 9.769, 4.424], [6.74, 7.524, 0.03], [7.717, 7.312, 6.705], [1.932, 0.388, 8.283], [6.576, 5.157, 1.187], [0.449, 5.557, 1.412], [9.68, 3.538, 9.868], [8.033, 4.755, 6.283], [7.184, 2.399, 4.911], [10.999, 8.069, 9.182], [11.366, 7.704, 3.129], [4.055, 6.494, 10.774]], "Si": [[2.738, 3.099, 1.439], [4.845, 2.635, 7.056], [6.387, 6.803, 1.431], [0.009, 7.404, 10.615], [7.901, 4.275, 1.638], [2.442, 5.82, 4.758], [4.605, 1.112, 2.339], [7.159, 1.256, 0.747], [6.86, 7.087, 9.944]], "Te": [[9.797, 11.435, 5.25], [10.168, 0.844, 1.822], [2.265, 4.204, 7.905], [9.65, 7.304, 7.907], [1.822, 1.435, 10.252], [0.743, 10.437, 8.301], [5.2, 11.407, 9.849], [7.72, 7.035, 4.55], [4.611, 8.36, 4.793], [10.988, 5.756, 2.998], [8.744, 3.328, 5.323], [0.753, 2.612, 4.016], [10.707, 4.232, 11.283]]}}, "notes_on_the_results": {"why_null": "Values of youngs_modulus_gpa, bulk_modulus_gpa and shear_modulus_gpa that aren't known to be sound are left out."}, "run_times": ["r²SCAN response to a field in our DFT code, 8 runs (96 to 104 atoms): 31 to 47 s each on one H100.", "r²SCAN+rVV10 relaxation in our DFT code, 4 runs (96 to 104 atoms): 75 to 171 s each on 8 vCPUs (AMD EPYC, Intel Xeon).", "r²SCAN+rVV10 force constants in our DFT code, along moves proposed by the learned potential PET-MAD-S 1.6, 4 runs (96 to 104 atoms): 200 to 498 s each on 8 vCPUs (AMD EPYC, Intel Xeon)."]}